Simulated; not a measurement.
{"formula": "Ca2MgPd4Ge3", "space_group": "P-4m2", "property": "electric field gradients and quadrupole couplings", "method": {"name": "r²SCAN", "program": "our DFT code", "known_error": "In our tests on 74 crystals, 83 quadrupole couplings of various elements lay typically 10% from the measured ones, and within 25% four times in five, though small ones can be far off."}, "notes": ["The gradients are for atoms at rest. Vzz is the tensor's principal value of largest size. A coupling is the size of eQVzz/h, for the isotope's tabulated quadrupole moment Q (Stone, IAEA, INDC(NDS)-0833, 2021). A site's number counts its element's sites in the structure's order."], "caution": "Some of these results are doubtful; see the notes after them.", "values": {"sites": {"Ca": {"Vzz_1e21_V_per_m2": 0.9, "asymmetry": 0.35, "isotope": "43Ca", "quadrupole_coupling_size_MHz": 0.888, "highest_NQR_line_MHz": 0.188}, "Mg": {"Vzz_1e21_V_per_m2": 0.33, "asymmetry": 0.0, "Vzz_axis": "along c", "isotope": "25Mg", "quadrupole_coupling_size_MHz": 1.59, "highest_NQR_line_MHz": 0.477}, "Pd1": {"Vzz_1e21_V_per_m2": 3.54, "asymmetry": 0.0, "isotope": "105Pd", "quadrupole_coupling_size_MHz": 56.5, "highest_NQR_line_MHz": 17.0}, "Pd2": {"Vzz_1e21_V_per_m2": 3.64, "asymmetry": 0.0, "isotope": "105Pd", "quadrupole_coupling_size_MHz": 58.1, "highest_NQR_line_MHz": 17.4}, "Pd3": {"Vzz_1e21_V_per_m2": 10.0, "asymmetry": 0.17, "isotope": "105Pd", "quadrupole_coupling_size_MHz": 160, "highest_NQR_line_MHz": 47.8}, "Ge1": {"Vzz_1e21_V_per_m2": -1.83, "asymmetry": 0.0, "isotope": "73Ge", "quadrupole_coupling_size_MHz": 8.66, "highest_NQR_line_MHz": 1.44}, "Ge2": {"Vzz_1e21_V_per_m2": -2.12, "asymmetry": 0.47, "isotope": "73Ge", "quadrupole_coupling_size_MHz": 10.1, "highest_NQR_line_MHz": 1.65}}}, "structure": {"cell": {"a": 4.233, "c": 10.618}, "sites": [["Ca", "2g", 0, 0.5, 0.2588], ["Mg", "1a", 0, 0, 0], ["Pd", "1c", 0.5, 0.5, 0.5], ["Pd", "1d", 0, 0, 0.5], ["Pd", "2g", 0, 0.5, 0.8579], ["Ge", "1b", 0.5, 0.5, 0], ["Ge", "2g", 0, 0.5, 0.6274]], "relaxed_in": "r²SCAN", "starting_structure": "a calculated one from the Alexandria database"}, "ground_state": {"method": "r²SCAN", "program": "our DFT code", "energy_above_hull_meV_per_atom": 42, "magnetic_order": "none"}, "notes_on_the_results": {"notes": ["At Mg, a coarser mesh of k-points changes the gradient by 5%.", "The gradient at Pd1, Pd2 and Pd3 is what is left of large parts that cancel. In our repeats of gradients over 0.3 × 10²¹ V/m² that passed our other checks, our DFT code's and VASP's sizes differed by over a quarter at 3 of 36 sites of Pd and 12 of 55 of Pt.", "At Ca, Pd1, Pd2, Pd3, Ge1 and Ge2, a coarser mesh of k-points may change the gradient by up to a quarter, or by 0.04 × 10²¹ V/m² where it is small."]}, "run_times": {"this_property": ["Our DFT code, r²SCAN single point with electric field gradients (10 atoms, 2,000 k-points): 29 s on 16 vCPUs (AMD EPYC).", "Our DFT code, r²SCAN single point with electric field gradients (10 atoms, 968 k-points): 51 s on 4 vCPUs (AMD EPYC).", "Together these used 11 vCPU-minutes."]}}